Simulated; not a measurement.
{"formula": "Y5InAl2", "space_group": "I4/mcm", "property": "magnetic moments under pressure", "method": {"name": "r²SCAN, from cells of slightly less and more volume with the shape and atoms relaxed, at 0 K", "program": "dft", "known_error": "In our tests of r²SCAN on three strongly magnetic metals, the net moment's fall with pressure was within 12% of the measured one in two of them, but three times too small in YFe₂, and in 29 crystals whose d ln m/d ln V was 1 or more, another meta-GGA found no magnetic order in half, and typically differed by a factor of two in the rest."}, "caution": "The crystal's structure or ground state is in some doubt; see the notes after the results.", "structure": {"cell": {"a": 7.887, "c": 14.349}, "sites": [["Y", "4c", 0, 0, 0], ["Y", "16l", 0.1681, 0.6681, 0.145], ["In", "4a", 0, 0, 0.25], ["Al", "8h", 0.3787, 0.8787, 0]], "relaxed_in": "r²SCAN", "starting_structure": "a calculated one from the Alexandria database"}, "values": {"log_moment_slope_with_log_volume": 0.83, "hydrostatic_bulk_modulus_GPa": 55.5}, "ground_state": {"method": "r²SCAN", "program": "dft", "energy_above_hull_meV_per_atom": 0, "magnetic_order": "ferromagnetic", "kind_of_order_is_decided_in_this_method": false}, "notes_on_the_results": {"notes": ["With 2% less and more volume (steps of 0.02 in ln V), and the shape and atoms relaxed, in the same magnetic order, the pressure changes by +1.15 and −1.07 GPa, which is a bulk modulus of 55.5 GPa. Each 1% of volume changes a by 0.24% and c by 0.51%.", "The integral of the spin density's size, which is 0.18 μB per atom, changes by −1.80% when squeezed and by +1.51% when stretched, so d ln m/d ln V is 0.83. The net moment changes by −0.016 and +0.012 μB per formula unit.", "The remaining notes are on the crystal's structure and ground state.", "DFT often gives a metal weak moments that the real one lacks, so this one's may not be real."]}, "run_times": {"this_property": ["r²SCAN relaxation in a fixed cell, 7 runs (16 atoms, 200 k-points, spin-polarised): from 17 s (1 step) to 91 s (3 steps) on 16 vCPUs, summing to 4.0 min."]}}